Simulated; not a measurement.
{"formula": "P", "space_group": "P-1", "property": "point defect", "of": {"defect": "S on P's site", "site": ["P", "2i", 0.2898, 0.3689, 0.3291]}, "method": {"name": "HSE06 supercell at one k-point, with the atoms held where r²SCAN+rVV10 left them after a search in PBEsol, and corrected for its size", "program": "VASP 6.6.1, with our DFT code for the band gap and the permittivities, and pydefect 0.10.1 for the correction"}, "notes": ["Only the nearest neighbours are listed, so longer bonds may be left out.", "The remaining notes are on the crystal's structure and ground state.", "The gap in r²SCAN+rVV10 is typically 20 to 30% too narrow, by our tests."], "structure": {"cell": {"a": 7.134, "b": 11.684, "c": 12.376, "alpha": 105.01, "beta": 107.13, "gamma": 96.34}, "sites": [["P", "2i", 0.0042, 0.4296, 0.3366], ["P", "2i", 0.0362, 0.9495, 0.4209], ["P", "2i", 0.0379, 0.1029, 0.3457], ["P", "2i", 0.0369, 0.4732, 0.7955], ["P", "2i", 0.0467, 0.9887, 0.8463], ["P", "2i", 0.0822, 0.4172, 0.0656], ["P", "2i", 0.1193, 0.8342, 0.9082], ["P", "2i", 0.181, 0.2699, 0.1344], ["P", "2i", 0.2305, 0.6585, 0.3328], ["P", "2i", 0.2344, 0.8273, 0.6478], ["P", "2i", 0.2422, 0.7243, 0.7733], ["P", "2i", 0.2506, 0.1858, 0.6565], ["P", "2i", 0.2574, 0.7756, 0.2233], ["P", "2i", 0.2898, 0.3689, 0.3291], ["P", "2i", 0.2981, 0.2406, 0.8481], ["P", "2i", 0.3635, 0.0808, 0.9054], ["P", "2i", 0.3842, 0.6705, 0.089], ["P", "2i", 0.4038, 0.499, 0.129], ["P", "2i", 0.4627, 0.5449, 0.3249], ["P", "2i", 0.4889, 0.9737, 0.7723], ["P", "2i", 0.489, 0.0825, 0.65]], "relaxed_in": "r²SCAN+rVV10", "starting_structure": "a calculated one from the Materials Project"}, "values": {"host_band_gap_eV": 2.34, "stable_charges": [1, 0, -1], "transition_levels": [{"charges": "+1/0", "above_valence_band_eV": 0.85, "below_conduction_band_eV": 1.49}, {"charges": "0/-1", "above_valence_band_eV": 1.75, "below_conduction_band_eV": 0.6}]}, "ground_state": {"method": "r²SCAN+rVV10", "program": "our DFT code", "energy_above_hull_meV_per_atom": 0, "magnetic_order": "none"}, "notes_on_the_results": {"notes": ["Charges from +1 to −1 were calculated, in a supercell of 84 atoms whose images lie 12.4 Å apart. There, at one mean-value k-point, away from Γ, VASP relaxed 13 defect structures with PBEsol, and then, with r²SCAN+rVV10, the best at each charge that the defect held. A relaxation stops, often at its first step in the second functional, once it is predicted to gain under 4 meV more in the first or 8 meV in the second, and that gain is counted. One that runs out of steps may have up to 50 meV left. The size correction (after Kumagai and Oba) uses a static permittivity of 6.2 to 10.4 by axis. Of three sites it is on the one that is lowest at a charge of +1, by 0.02 and 0.10 eV in PBEsol. Its other charges were started only there, and on another site its levels may differ. Of the 21 sites that P has, only three were calculated.", "VASP then ran HSE06 on three of the defect's structures and on the perfect cell, with the atoms held. Those are the states that were stable in r²SCAN or might become so, and the hybrid hasn't tested any other charge. The valence-band top is the perfect cell's highest level, moved by r²SCAN's step from its k-point to the true top, and the gap of 2.3 eV is HSE06's by our DFT code.", "As the Fermi level rises through the gap, the defect's charge goes from +1 to 0, then −1. (+1/0) lies 0.85 eV above the valence-band top and 1.49 eV below the conduction-band bottom. (0/−1) lies 1.75 eV above the valence-band top and 0.60 eV below the conduction-band bottom.", "Counting from the valence-band top, the study from r²SCAN+rVV10's energies, in the same gap, has (+1/0) at 0.78 eV; (0/−1) at 1.74 eV.", "At a charge of +1, it has 3 P at 2.22 to 2.27 Å, where P had 3 P at 2.24 to 2.30 Å. At a charge of 0, with one unpaired electron and 46% of the atoms' spin on one P, it has 2 P at 2.12 Å, where P had 3 P at 2.24 to 2.30 Å (of which 1 P is now 3.24 Å away), and lies 0.3 Å off the site. At a charge of −1, it has 2 P at 2.11 Å, where P had 3 P at 2.24 to 2.30 Å (of which 1 P is now 3.25 Å away), and lies 0.3 Å off the site."], "on_the_method": {"known_error": "Twenty donors' levels were 0.13 eV from measured ones on average, but the eight deeper than 0.1 eV were 0.3 off and the worst 1.2."}}, "run_times": {"this_property": ["Our DFT code, r²SCAN single point, 2 runs (42 atoms): 10 s (12 k-points) and 19 s (48 k-points) on 16 vCPUs (AMD EPYC).", "Our DFT code, r²SCAN single point with band energies, 4 runs (42 atoms, 12 k-points): from 16 s (bands at 15 k-points) to 51 s (bands at 74 k-points) on 16 vCPUs (AMD EPYC), summing to 2.4 min.", "Our DFT code, HSE06 single point with band energies (42 atoms, 6 k-points, bands at 8 k-points): 7.3 min on 32 vCPUs (AMD EPYC).", "Our DFT code, r²SCAN single point with band energies (42 atoms, 24 k-points, bands at 4 k-points): 14 s on 16 vCPUs (AMD EPYC).", "Our DFT code, r²SCAN DFPT Γ-point phonons, permittivity and Born charges with their ground state (42 atoms, 24 k-points, further k-points of its own for the field's response): 6.0 min on 16 vCPUs (AMD EPYC).", "pydefect, finite-size charge corrections, 14 runs: 2 to 4 s each on 4 vCPUs (AMD EPYC), summing to 47 s.", "Its runs, timed or not, include those on the perfect crystal, and the semilocal search for the defect's structures."]}}